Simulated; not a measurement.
{"formula": "Sc4CoAl3", "space_group": "P4/mmm", "property": "electric field gradients and quadrupole couplings", "method": {"name": "r²SCAN", "program": "dft", "known_error": "In our tests on 74 crystals, none a known magnet or with a U, 83 quadrupole couplings lay typically 10% from the measured ones, but small ones can be far off, and in four salts with nearly degenerate d orbitals Fe's Mössbauer splittings were mostly 1.6 to 3 times too large."}, "notes": ["The gradients are for atoms at rest. Vzz is the tensor's principal value of largest size. A coupling is the size of eQVzz/h, for the isotope's tabulated quadrupole moment Q (Stone, IAEA, INDC(NDS)-0833, 2021). A site's number counts its element's sites in the structure's order.", "The gradients are those of the magnetic state, whose order, uneven filling of the orbitals or slight distortion can give a site a gradient or an asymmetry that the structure's symmetry forbids. Where it makes a site's atoms differ, the largest is given. An NQR line leaves out the hyperfine field of that order, which would split it.", "The remaining notes are on the crystal's structure and ground state.", "r²SCAN can give a metal moments that are too large, or that the real one lacks, and can choose the wrong order."], "caution": "Some of these results are doubtful; see the notes after them.", "structure": {"cell": {"a": 3.28, "c": 13.658}, "sites": [["Sc", "2g", 0, 0, 0.1091], ["Sc", "2g", 0, 0, 0.3692], ["Co", "1c", 0.5, 0.5, 0], ["Al", "1d", 0.5, 0.5, 0.5], ["Al", "2h", 0.5, 0.5, 0.2392]], "relaxed_in": "r²SCAN", "starting_structure": "a calculated one from the Alexandria database"}, "values": {"sites": {"Sc1": {"Vzz_1e21_V_per_m2": 1.14, "asymmetry": 0.0, "isotope": "45Sc", "quadrupole_coupling_size_MHz": 6.05, "highest_NQR_line_MHz": 1.3}, "Sc2": {"Vzz_1e21_V_per_m2": 0.37, "asymmetry": 0.0, "isotope": "45Sc", "quadrupole_coupling_size_MHz": 1.98, "highest_NQR_line_MHz": 0.424}, "Co": {"Vzz_1e21_V_per_m2": 0.27, "asymmetry": 0.0, "isotope": "59Co", "quadrupole_coupling_size_MHz": 2.79, "highest_NQR_line_MHz": 0.597}, "Al1": {"Vzz_1e21_V_per_m2": -0.49, "asymmetry": 0.0, "Vzz_axis": "along c", "isotope": "27Al", "quadrupole_coupling_size_MHz": 1.73, "highest_NQR_line_MHz": 0.52}, "Al2": {"Vzz_1e21_V_per_m2": -0.49, "asymmetry": 0.0, "Vzz_axis": "along c (towards a neighbouring Co)", "isotope": "27Al", "quadrupole_coupling_size_MHz": 1.75, "highest_NQR_line_MHz": 0.526}}}, "ground_state": {"method": "r²SCAN", "program": "dft", "energy_above_hull_meV_per_atom": 0, "magnetic_order": "ferromagnetic", "kind_of_order_is_decided_in_this_method": false}, "notes_on_the_results": {"notes": ["By Löwdin's projections, Al1's p orbital along the axis of Vzz holds 0.87 electrons, and the two across it 0.82 each on average; Al2's p orbital along the axis of Vzz holds 0.93 electrons, and the two across it 0.83 each on average. These counts move charge from anions to cations, so they compare only between sites with like neighbours, and to about 0.03 electron. In our tests an imbalance of under 0.2 electron followed the gradient poorly.", "At Sc1, Sc2 and Co, a coarser mesh of k-points may change the gradient by up to a quarter, or by 0.04 × 10²¹ V/m² where it is small.", "The remaining notes are on the crystal's structure and ground state.", "The magnetic order is undecided, since the lowest states are too close to rank with confidence."]}, "run_times": {"this_property": ["r²SCAN single point with electric field gradients, 2 runs (8 atoms, spin-polarised): 28 s (1,350 k-points) and 43 s (2,592 k-points) on 16 vCPUs (AMD EPYC).", "r²SCAN single point (8 atoms, 676 k-points, spin-polarised): 53 s on 4 vCPUs (AMD EPYC).", "Together these used 22 vCPU-minutes."]}}